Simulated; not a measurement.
{"formula": "Na2HgCl4", "space_group": "Cmmm", "property": "band gap", "method": {"name": "HSE06, without phonons or spin–orbit coupling, but for the values that name the coupling", "program": "dft", "known_error": "In our tests on 150 semiconductors to which it gave 1 to 4 eV, HSE06 missed the measured gap by 0.3 eV on average, and was up to about 1 eV too narrow in ionic ones."}, "notes": ["The change that spin–orbit coupling makes to the gap is from HSE06 made self-consistent with it.", "Coordinates of k are in the reciprocal axes of the conventional cell."], "structure": {"cell": {"a": 7.827, "b": 11.12, "c": 3.923}, "sites": [["Na", "4e", 0.25, 0.25, 0], ["Hg", "2c", 0.5, 0, 0.5], ["Cl", "4g", 0.2629, 0, 0], ["Cl", "4j", 0, 0.2596, 0.5]], "relaxed_in": "r²SCAN+rVV10", "starting_structure": "a calculated one, made by putting other elements into a structure from the Materials Project or the Crystallography Open Database and relaxing it with the learned potential PET-OMat"}, "values": {"band_gap_eV": 3.74, "gap_type": "indirect, but nearly direct", "valence_top_at": "zone-boundary point k = (0, 1, 0.5)", "conduction_bottom_at": "Γ", "least_direct_gap_eV": 3.75, "least_direct_gap_at": "Γ", "band_gap_with_spin_orbit_eV": 3.71, "gap_type_with_spin_orbit": "direct, or nearly so", "least_direct_gap_with_spin_orbit_eV": 3.71}, "ground_state": {"method": "r²SCAN+rVV10", "program": "dft", "energy_above_hull_meV_per_atom": 12, "band_gap_eV": 2.89, "band_gap_with_spin_orbit_eV": 2.86, "magnetic_order": "none"}, "run_times": {"this_property": ["HSE06 single point with band energies, 2 runs (7 atoms): 18 s (45 k-points, bands at 1 k-point) and 29 s (54 k-points, bands at 6 k-points) on 16 vCPUs (Intel Xeon).", "HSE06+SOC single point with band energies (7 atoms, 45 k-points, bands at 1 k-point): 71 s on 16 vCPUs (Intel Xeon).", "Together these used 31 vCPU-minutes."]}}